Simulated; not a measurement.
{"title": "Co-reactant's ligand exchange, on hydroxylated wurtzite ZnO(0001), with 5.6 bridging OH per nm²: first In(NMe₂)₃ monomer binds at O–H and loses NMe₂ as HNMe₂; and in this step H₂O replaces the grafted group's NMe₂ with OH, releasing HNMe₂", "sort": "co-reactant's ligand exchange", "process": "Steps of this sort occur in a co-reactant's half-cycle of atomic layer deposition. These molecules and this surface are one of many combinations that were calculated for comparison, and need not be a working process.", "equation": "O–In(NMe₂)₂* + H₂O → O–In(NMe₂)(OH)* + HNMe₂", "notation": "A star marks what is bound to the surface. The atoms before a grafted atom count the surface's hydrogens that its ligands have taken, and it may be bonded to more. NMe₂ is dimethylamido.", "surface": "hydroxylated wurtzite ZnO(0001), with 5.6 bridging OH per nm², carrying the product of O–H* + In(NMe₂)₃ → O–In(NMe₂)₂* + HNMe₂. As first prepared, its In atom was bonded to one O and one OH of the face's own", "molecules": ["In(NMe₂)₃, tris(dimethylamido)indium", "H₂O, water", "HNMe₂, dimethylamine"], "series": [{"series": "on several surfaces: first In(NMe₂)₃ monomer binds at X–H and loses NMe₂ as HNMe₂; and in this step H₂O replaces the grafted group's NMe₂ with OH, releasing HNMe₂", "what_changes": "the surface", "here": "hydroxylated wurtzite ZnO(0001), with 5.6 bridging OH per nm²"}, {"series": "on hydroxylated wurtzite ZnO(0001), with 5.6 bridging OH per nm²: first M(NMe₂)₃ binds at O–H and loses NMe₂ as HNMe₂; and in this step H₂O replaces the grafted group's NMe₂ with OH, releasing HNMe₂", "what_changes": "the central atom M", "here": "In"}, {"series": "on hydroxylated wurtzite ZnO(0001), with 5.6 bridging OH per nm²: first InL₃ binds at O–H and loses L as HL; and in this step H₂O replaces the grafted group's L with OH, releasing HL", "what_changes": "the ligand L", "here": "NMe₂"}], "method": {"slab": "The slab was cut from the bulk crystal, with 4 bilayers, of which the lowest 2 are held. It has one OH for every two top Zn, at places that were sought with the learned potential PET-MAD and ranked in r²SCAN+rVV10. Its back has H on half of the O, which fills its bands. The cell has r²SCAN+rVV10's own lattice constants. The slab is undoped, so the field of the crystal's spontaneous polarisation isn't screened by carriers. For this record DFT relaxed all but the 54 held atoms of the slab's 132 (InZn₄₈C₄H₂₃N₂O₅₄), in a periodic cell of 11.17 by 11.17 Å at 120° (1.08 nm²) that is 30 Å high.", "dft": "Plane-wave PAW DFT in our DFT code, with a cutoff of 540 eV (around which the plane waves fade out), the Γ point alone, Gaussian smearing of 0.01 eV and a dipole correction. Each gas is one molecule in a box, at the same cutoff. Structures were converged on r²SCAN+rVV10's own forces, to 0.03 eV/Å unless a doubt says otherwise, by our optimiser, in which a learned potential only chooses the next point. Each energy is then a single point with a search for lower electronic states, magnetic ones included. The values in HSE06-D3(BJ), rev-vdW-DF2 and RPBE are such single points on r²SCAN+rVV10's structures, and not those methods' own minima or saddles. RPBE has no dispersion term, so can put a state that dispersion binds, as it does a large adsorbed molecule, far too high.", "search": "Paths were searched with the potential PET-MAD (PET-MAD-S 1.6, learned from r²SCAN without spin), with D3(BJ) added. From 5 choices of reacting atoms it relaxed 202 poses with the bonds half made, tried to climb from 32 of them to saddles, and drove the bonds from 20 other starts, and found 37 paths, repeats included. The choices were of these sorts: at the grafted In, with the molecule's hydrogen going straight to the NMe₂; at the grafted In, with the molecule's proton passed on by an OH bonded to one In and one Zn; at the grafted In, with the molecule's proton passed on by an OH bonded to three Zn. A second learned potential made 159 further searches for saddles and relaxed 200 poses of the adsorbed gas. 4 of the lowest paths were then tried in DFT. The record gives one that runs downhill from the gas if there is one, and otherwise the lowest, preferring those without side reactions. Each saddle has a negative curvature in DFT, and was followed down on both sides. A lower path, or another reaction altogether, may exist. Any barrier between the gas and the path's start wasn't searched for in DFT.", "zero_point_terms": "They are harmonic, from the vibrations of 17 atoms at and around the reacting bonds, with all the others held. Each is for r²SCAN+rVV10's own states, and needn't suit a method whose value is between others.", "warnings": "The optimiser's points go through the program's interface for dynamics, which can warn of a trajectory's energy whenever the search jumps to an unrelated structure. A real change of electronic state at a given structure shows against its single point, and is then listed as a doubt."}, "known_errors": ["This sort of step missed our check against measurements. Against 4 measured apparent activation energies, of silanes with silica's OH and of water with Al–CH₃, with zero-point terms added, r²SCAN+rVV10 was off by 0.27 eV on average (31% of their mean size), and too low in 2. On the same structures the error was 0.26 eV (30%) in HSE06-D3(BJ), 0.28 eV (33%) in rev-vdW-DF2, 0.48 eV (56%) in RPBE. Of 5 differences over 0.3 eV between those cases, r²SCAN+rVV10 had the right sign in 3, and was off by 0.45 eV (55%) on average. One reference was measured in supercritical CO₂, and one is our slope through two measured rates. No barrier of a metal precursor, or on a nitride, was checked. As a rough test of energies, one molecule's ligand exchanges in r²SCAN+rVV10 released this share of a whole cycle's measured heat, which includes the film's condensation: 72% for Al₂O₃.", "In 97 random steps of this kind, searched with one potential, a second search with twice the tries found a path more than 0.1 eV lower, or one with no barrier, in 16, where barriers averaged 0.9 eV. Three slower ones hadn't ended, and neither search can find a mechanism that wasn't among its routes.", "On our structures, mostly of non-metals, VASP's single points repeated 133 of r²SCAN+rVV10's barriers to 0.008 eV on average (1% of their mean size), and 159 reaction energies to 0.012 eV (1%). A finer k-mesh moved such values by under 0.01 eV on average (under 1%), and by 0.17 eV at most.", "Energies are electronic ones, extrapolated to no smearing, with no zero-point, thermal or entropy terms and no spin–orbit coupling. They hold for this slab and coverage, and the slab's size wasn't varied for this case."], "doubts": ["Some of these results are doubtful; see the notes after them."], "reacting_bonds": {"site_and_mechanism": "at the grafted In, with the molecule's hydrogen going straight to the NMe₂", "bonds_to_form": ["H134–N116", "In114–O133"], "bonds_to_break": ["O133–H134"], "bonds_free_to_break_or_stay": ["In114–N116"]}, "outcome": "Two saddles were found on the path. The path's largest rise is from intermediate 1 to the products apart.", "values": [{"quantity": "barrier", "definition": "The energy of saddle 2 less that of intermediate 1. It's the path's largest rise from a minimum to a later saddle. In HSE06-D3(BJ) and RPBE, another of the path's saddles or minima gives a larger value, which is the one given.", "eV": {"r²SCAN+rVV10": 0.11, "HSE06-D3(BJ)": 0.18, "rev-vdW-DF2": 0.16, "RPBE": 0.35}, "agreement": "The slab's 3 methods with dispersion span 0.07 eV, or 64% of r²SCAN+rVV10's value.", "zero_point_term_to_add_eV": {"r²SCAN+rVV10": -0.02}}, {"quantity": "saddle's energy from the gas", "definition": "The energy of saddle 1 less that of the reactants apart. It's negative where the saddle lies below the gas's level.", "eV": {"r²SCAN+rVV10": -1.14, "HSE06-D3(BJ)": -0.98, "rev-vdW-DF2": -1.0, "RPBE": -0.26}, "agreement": "The slab's 3 methods with dispersion agree on the sign, and span 0.16 eV, or 14% of r²SCAN+rVV10's value. RPBE, without dispersion, has the same sign as r²SCAN+rVV10.", "zero_point_term_to_add_eV": {"r²SCAN+rVV10": 0.09}}, {"quantity": "reverse barrier", "definition": "The energy of saddle 1 less that of intermediate 1. It's the largest such rise on the way back from the path's end.", "eV": {"r²SCAN+rVV10": 0.27, "HSE06-D3(BJ)": 0.25, "rev-vdW-DF2": 0.26, "RPBE": 0.28}, "agreement": "The slab's 3 methods with dispersion span 0.02 eV, or 7% of r²SCAN+rVV10's value.", "zero_point_term_to_add_eV": {"r²SCAN+rVV10": -0.14}}, {"quantity": "largest rise", "definition": "Each method's own largest rise from one state to a later one, between the reactants and the products, among the states that it calculated. In r²SCAN+rVV10 it's from intermediate 1 to the products apart.", "eV": {"r²SCAN+rVV10": 1.44, "HSE06-D3(BJ)": 1.51, "rev-vdW-DF2": 1.4, "RPBE": 0.91}, "agreement": "The slab's 3 methods with dispersion span 0.11 eV, or 8% of r²SCAN+rVV10's value.", "zero_point_term_to_add_eV": {"r²SCAN+rVV10": -0.1}}, {"quantity": "adsorption energy", "definition": "The energy of the adsorbed complex less that of the reactants apart. It's negative where the gas binds. The value includes a change of the surface's own, in which Zn96–O104 parted. Only places near the reacting sites were searched.", "eV": {"r²SCAN+rVV10": -1.24, "HSE06-D3(BJ)": -1.17, "rev-vdW-DF2": -1.15, "RPBE": -0.61}, "agreement": "The slab's 3 methods with dispersion agree on the sign, and span 0.09 eV, or 7% of r²SCAN+rVV10's value. RPBE, without dispersion, has the same sign as r²SCAN+rVV10.", "zero_point_term_to_add_eV": {"r²SCAN+rVV10": 0.15}}, {"quantity": "reaction energy", "definition": "The energy of the products apart less that of the reactants apart. It's negative where the step releases energy. The surface after was relaxed from this path's end, and may not be in its lowest form.", "eV": {"r²SCAN+rVV10": 0.03, "HSE06-D3(BJ)": 0.28, "rev-vdW-DF2": 0.14, "RPBE": 0.3}, "agreement": "The slab's 3 methods with dispersion agree on the sign, and span 0.25 eV.", "zero_point_term_to_add_eV": {"r²SCAN+rVV10": 0.13}}, {"quantity": "reaction energy to the lowest product found", "definition": "The same equation's energy, to the lowest product of a separate search over sites and conformers, which a learned potential proposed and DFT relaxed. No path to that product was calculated. This case's series take this value. Its route or site, before it relaxed: at the grafted In, with the molecule's proton passed on by an OH bonded to one In and one Zn. In it O103 is bonded to H134, Zn97 and In114; In114 is bonded to O106, O133, O103 and N125; O133 is bonded to H135 and In114; H134 is bonded to O103.", "eV": {"r²SCAN+rVV10": -0.39, "HSE06-D3(BJ)": -0.34, "rev-vdW-DF2": -0.35, "RPBE": -0.53}, "agreement": "The slab's 3 methods with dispersion agree on the sign, and span 0.05 eV, or 13% of r²SCAN+rVV10's value. RPBE, without dispersion, has the same sign as r²SCAN+rVV10."}, {"quantity": "reaction energy before anything leaves", "definition": "The energy of the path's end less that of the reactants apart.", "eV": {"r²SCAN+rVV10": -1.33, "HSE06-D3(BJ)": -1.07, "rev-vdW-DF2": -1.1, "RPBE": -0.43}, "agreement": "The slab's 3 methods with dispersion agree on the sign, and span 0.26 eV, or 20% of r²SCAN+rVV10's value. RPBE, without dispersion, has the same sign as r²SCAN+rVV10.", "zero_point_term_to_add_eV": {"r²SCAN+rVV10": 0.22}}, {"quantity": "desorption energy of what leaves", "definition": "The energy of the products apart less that of the path's end. It includes the surface's relaxation afterwards, and no barrier to it was searched for.", "eV": {"r²SCAN+rVV10": 1.36, "HSE06-D3(BJ)": 1.35, "rev-vdW-DF2": 1.24, "RPBE": 0.74}, "agreement": "The slab's 3 methods with dispersion agree on the sign, and span 0.12 eV, or 9% of r²SCAN+rVV10's value. RPBE, without dispersion, has the same sign as r²SCAN+rVV10.", "zero_point_term_to_add_eV": {"r²SCAN+rVV10": -0.09}}], "rate_constants": {"about": "log₁₀ of rates in s⁻¹ over one saddle at one site, by harmonic transition-state theory. Each takes its method's energies, and r²SCAN+rVV10's quantum vibrations of the atoms that the zero-point terms cover, with those under 50 cm⁻¹ raised to that. The spread is that of the methods with dispersion. It isn't the whole error, since tunnelling, other paths, anharmonic motion and the other atoms' entropy are left out. None is given where a barrier is too low for the theory, or from a molecule that the method binds by under 3kT. They haven't been checked against measurements, and aren't rates of growth or etching.", "tables": [{"of": "From intermediate 1 over saddle 2. In RPBE another saddle or minimum gives a larger rise, so there the step is probably slower. The products lie above this saddle, so the whole step can be far slower.", "rates": [{"celsius": 100, "log10_per_second": {"r²SCAN+rVV10": 11.5, "HSE06-D3(BJ)": 10.8, "rev-vdW-DF2": 10.9, "RPBE": 11.6}, "spread_in_decades": 0.7}, {"celsius": 200, "log10_per_second": {"r²SCAN+rVV10": 11.9, "HSE06-D3(BJ)": 11.3, "rev-vdW-DF2": 11.3, "RPBE": 11.9}, "spread_in_decades": 0.6}, {"celsius": 300, "log10_per_second": {"r²SCAN+rVV10": 12.1, "HSE06-D3(BJ)": 11.6, "rev-vdW-DF2": 11.7, "RPBE": 12.2}, "spread_in_decades": 0.5}, {"celsius": 400, "log10_per_second": {"r²SCAN+rVV10": null, "HSE06-D3(BJ)": 11.9, "rev-vdW-DF2": 11.9, "RPBE": null}}]}, {"of": "Backwards from intermediate 1 over saddle 1. The molecule can desorb instead, so this doesn't rank gases by how readily they react.", "rates": [{"celsius": 100, "log10_per_second": {"r²SCAN+rVV10": 10.8, "HSE06-D3(BJ)": 11.0, "rev-vdW-DF2": 10.9, "RPBE": 10.6}, "spread_in_decades": 0.2}, {"celsius": 200, "log10_per_second": {"r²SCAN+rVV10": 11.3, "HSE06-D3(BJ)": 11.4, "rev-vdW-DF2": 11.3, "RPBE": 11.1}, "spread_in_decades": 0.1}, {"celsius": 300, "log10_per_second": {"r²SCAN+rVV10": 11.6, "HSE06-D3(BJ)": 11.7, "rev-vdW-DF2": 11.6, "RPBE": 11.4}, "spread_in_decades": 0.1}, {"celsius": 400, "log10_per_second": {"r²SCAN+rVV10": 11.8, "HSE06-D3(BJ)": 11.9, "rev-vdW-DF2": 11.8, "RPBE": 11.7}, "spread_in_decades": 0.1}]}]}, "notes": ["The search met a form of the surface 0.04 eV below the one that it began from, and energies count from the lower. A state that doesn't share that form may be too high by about as much."], "states": {"about": "All of these are r²SCAN+rVV10's, unless a key names another method. An atom's number is its place in the cell, and a bonded neighbour is any atom within about 1.3 times the sum of the covalent radii, which at a saddle can be a mere contact. Energies count from the surface before the step, with any arriving gas far away. An imaginary wavenumber is from DFT's curvature along a direction that the optimiser's model gave, so its size is a lower limit. Stiff vibrations are the harmonic ones above 1300 cm⁻¹, of the atoms around the reacting bonds alone. A slab's gap and edges are those of the whole thin slab at its k-points, surface states and underside included, so they aren't the material's own. Where a molecule has no bound empty level, its LUMO is a state of its box. The dipole is the whole cell's, and is positive where its positive end is on top.", "in_order": [{"state": "the surface before the step", "is": "a minimum", "lengths_Å": {"In114–N116": 2.06}, "bonded_neighbours_Å": {"In114": "O106 1.98, O103 2.16, N116 2.06, N125 2.22", "N116": "C115 1.45, C117 1.45, In114 2.06"}, "bader_charges_e": {"In114": 1.73, "N116": -1.18}, "gap_eV": {"r²SCAN+rVV10": 0.68, "HSE06-D3(BJ)": 1.73}, "band_edges_from_the_vacuum_eV": {"r²SCAN+rVV10": {"highest_filled": -4.56, "lowest_empty": -3.89}, "HSE06-D3(BJ)": {"highest_filled": -5.21, "lowest_empty": -3.48}}, "dipole_e_Å": -0.41}, {"state": "the arriving gas", "is": "a molecule of H₂O", "lengths_Å": {"O133–H134": 0.96}, "stiff_vibrations_per_cm": [1642, 3811, 3913], "bonded_neighbours_Å": {"O133": "H134 0.96, H135 0.96", "H134": "O133 0.96"}, "bader_charges_e": {"O133": -1.13, "H134": 0.57}, "homo_lumo_gap_eV": {"r²SCAN+rVV10": 7.22, "HSE06-D3(BJ)": 7.97}}, {"state": "the adsorbed complex", "is": "a minimum off the path, the lowest that was found with the gas whole, which may lie at another site", "energy_eV": -1.24, "lengths_Å": {"O133–H134": 0.98, "O133–Zn96": 2.06, "H135–O108": 1.56}, "bonded_neighbours_Å": {"Zn96": "O84 1.93, O79 1.98, O89 1.98, O133 2.06", "O108": "H113 0.97, Zn101 2.09, Zn91 2.09", "O133": "H134 0.98, H135 1.01, Zn96 2.06", "H134": "O133 0.98", "H135": "O133 1.01"}, "bader_charges_e": {"Zn96": 1.31, "O108": -1.25, "O133": -1.26, "H134": 0.62, "H135": 0.65, "sum over the atoms from the gas": 0.01}, "gap_eV": {"r²SCAN+rVV10": 0.51, "HSE06-D3(BJ)": 1.49}, "dipole_e_Å": -0.64, "other_bonds_since_the_reactants": "Zn96–O133 formed, and Zn93–O107, Zn96–O104 and Zn96–O108 parted"}, {"state": "the path's start", "is": "a minimum", "energy_eV": -1.14, "lengths_Å": {"H134–N116": 1.59, "In114–O133": 3.49, "O133–H134": 1.05, "In114–N116": 2.12}, "other_bonds_since_the_reactants": "Zn96–O133 formed, and Zn96–O104 and Zn96–O108 parted"}, {"state": "saddle 1", "is": "a saddle", "energy_eV": -1.14, "lengths_Å": {"H134–N116": 1.47, "In114–O133": 3.43, "O133–H134": 1.1, "In114–N116": 2.14}, "angles_deg": {"O133–H134–N116": 179, "In114–N116–H134": 93, "H134–O133–In114": 39, "N116–In114–O133": 48}, "imaginary_wavenumber_per_cm": 98, "bonded_neighbours_Å": {"In114": "O106 1.99, O103 2.14, N116 2.14, N125 2.18", "N116": "C115 1.46, C117 1.46, In114 2.14", "O133": "H135 0.99, H134 1.10, Zn96 2.04", "H134": "O133 1.10"}, "bader_charges_e": {"In114": 1.71, "N116": -1.17, "O133": -1.29, "H134": 0.59}, "gap_eV": {"r²SCAN+rVV10": 1.6, "HSE06-D3(BJ)": 2.79}, "dipole_e_Å": -0.14, "other_bonds_since_the_reactants": "Zn96–O133 formed, and Zn96–O104 and Zn96–O108 parted"}, {"state": "intermediate 1", "is": "a minimum", "energy_eV": -1.41, "lengths_Å": {"H134–N116": 1.05, "In114–O133": 3.29, "O133–H134": 1.76, "In114–N116": 2.26}, "bonded_neighbours_Å": {"In114": "O106 1.97, O103 2.09, N125 2.16, N116 2.26", "N116": "H134 1.05, C115 1.47, C117 1.47, In114 2.26", "O133": "H135 0.98, Zn96 1.97", "H134": "N116 1.05"}, "bader_charges_e": {"In114": 1.73, "N116": -1.14, "O133": -1.29, "H134": 0.48}, "gap_eV": {"r²SCAN+rVV10": 1.64, "HSE06-D3(BJ)": 2.94}, "dipole_e_Å": 0.18, "other_bonds_since_the_reactants": "Zn96–O133 formed, and Zn96–O104 and Zn96–O108 parted"}, {"state": "saddle 2", "is": "a saddle", "energy_eV": -1.3, "lengths_Å": {"H134–N116": 1.03, "In114–O133": 2.62, "O133–H134": 1.97, "In114–N116": 2.27}, "angles_deg": {"O133–H134–N116": 138, "In114–N116–H134": 88, "H134–O133–In114": 63, "N116–In114–O133": 70}, "imaginary_wavenumber_per_cm": 49, "bonded_neighbours_Å": {"In114": "O106 1.98, O103 2.10, N125 2.23, N116 2.27", "N116": "H134 1.03, C115 1.46, C117 1.47, In114 2.27", "O133": "H135 0.98, Zn96 1.99", "H134": "N116 1.03"}, "bader_charges_e": {"In114": 1.78, "N116": -1.13, "O133": -1.29, "H134": 0.44}, "gap_eV": {"r²SCAN+rVV10": 1.63, "HSE06-D3(BJ)": 2.89}, "dipole_e_Å": 0.2, "other_bonds_since_the_reactants": "Zn96–O133 formed, and Zn96–O104 and Zn96–O108 parted"}, {"state": "the path's end", "is": "a minimum", "energy_eV": -1.33, "lengths_Å": {"H134–N116": 1.02, "In114–O133": 2.33, "O133–H134": 2.3, "In114–N116": 2.29}, "bonded_neighbours_Å": {"In114": "O106 1.99, O103 2.12, O133 2.33, N125 2.28, N116 2.29", "N116": "H134 1.02, C115 1.46, C117 1.47, In114 2.29", "O133": "H135 0.98, Zn96 2.01, In114 2.33", "H134": "N116 1.02"}, "bader_charges_e": {"In114": 1.81, "N116": -1.1, "O133": -1.28, "H134": 0.41}, "gap_eV": {"r²SCAN+rVV10": 1.58, "HSE06-D3(BJ)": 2.79}, "dipole_e_Å": 0.26, "other_bonds_since_the_reactants": "Zn96–O133 formed, and Zn96–O104 and Zn96–O108 parted"}, {"state": "the surface after the step", "is": "a minimum", "lengths_Å": {"In114–O133": 2.22}, "stiff_vibrations_per_cm": [3647, 3777], "bonded_neighbours_Å": {"In114": "O106 1.97, O103 2.12, O133 2.22, N125 2.26", "O133": "H135 0.97, Zn96 2.02, In114 2.22"}, "bader_charges_e": {"In114": 1.76, "O133": -1.25}, "gap_eV": {"r²SCAN+rVV10": 1.58, "HSE06-D3(BJ)": 2.79}, "band_edges_from_the_vacuum_eV": {"r²SCAN+rVV10": {"highest_filled": -5.35, "lowest_empty": -3.77}, "HSE06-D3(BJ)": {"highest_filled": -6.11, "lowest_empty": -3.32}}, "dipole_e_Å": -0.35, "other_bonds_since_the_reactants": "Zn96–O133 formed, and Zn96–O104 and Zn96–O108 parted"}, {"state": "the leaving gas", "is": "a molecule of C₂H₇N", "lengths_Å": {"H134–N116": 1.01}, "bonded_neighbours_Å": {"N116": "H134 1.01, C115 1.45, C117 1.45", "H134": "N116 1.01"}, "bader_charges_e": {"N116": -1.03, "H134": 0.34}, "homo_lumo_gap_eV": {"r²SCAN+rVV10": 5.15, "HSE06-D3(BJ)": 5.6}}]}, "structures": {"about": "Positions in Å of the reacting groups and the atoms that hold them, with the vacuum along +z. The slab is periodic in its plane, so two bonded atoms may be printed a cell apart. The minima and saddles are r²SCAN+rVV10's.", "the path's start": "Zn96 -4.76 7.97 15.47; O103 -1.90 9.70 17.25; O106 -1.65 6.04 17.24; In114 -1.34 7.81 18.09; C115 -3.09 9.06 20.38; N116 -2.98 7.95 19.44; C117 -3.38 6.69 20.05; H118 -4.13 9.19 20.69; H119 -2.49 8.90 21.29; H120 -2.76 9.99 19.91; H121 -4.44 6.73 20.34; H122 -2.80 6.45 20.95; H123 -3.26 5.88 19.32; N125 0.78 8.15 17.66; O133 -4.76 8.23 17.50; H134 -4.04 8.14 18.27; H135 -5.25 9.09 17.57", "saddle 1": "Zn96 -4.76 7.97 15.48; O103 -1.96 9.69 17.25; O106 -1.66 6.02 17.23; In114 -1.36 7.80 18.06; C115 -3.16 9.00 20.35; N116 -3.03 7.91 19.41; C117 -3.40 6.63 20.01; H118 -4.20 9.10 20.68; H119 -2.55 8.86 21.26; H120 -2.86 9.95 19.89; H121 -4.46 6.64 20.30; H122 -2.81 6.40 20.91; H123 -3.25 5.83 19.28; N125 0.75 8.16 17.66; O133 -4.72 8.22 17.50; H134 -4.00 8.10 18.33; H135 -5.24 9.07 17.58", "saddle 2": "Zn96 -4.74 7.97 15.50; O103 -2.07 9.88 17.26; O106 -1.90 5.98 17.22; In114 -1.72 7.87 17.76; C115 -2.69 8.81 20.73; N116 -2.77 7.71 19.77; C117 -2.60 6.38 20.38; H118 -3.44 8.71 21.52; H119 -1.70 8.82 21.20; H120 -2.84 9.76 20.21; H121 -3.38 6.19 21.13; H122 -1.62 6.33 20.86; H123 -2.65 5.64 19.59; N125 0.49 8.14 17.63; O133 -4.31 8.11 17.44; H134 -3.67 7.75 19.27; H135 -4.87 8.89 17.61", "the path's end": "Zn96 -4.73 7.96 15.47; O103 -2.03 9.97 17.25; O106 -1.91 5.98 17.22; In114 -1.89 7.91 17.73; C115 -2.45 8.83 20.80; N116 -2.62 7.70 19.89; C117 -2.22 6.41 20.46; H118 -2.99 8.68 21.74; H119 -1.39 8.95 21.03; H120 -2.80 9.74 20.32; H121 -2.81 6.16 21.35; H122 -1.16 6.46 20.74; H123 -2.33 5.64 19.69; N125 0.38 8.15 17.62; O133 -4.19 8.07 17.41; H134 -3.60 7.64 19.59; H135 -4.68 8.89 17.60"}, "notes_on_the_results": {"doubts": ["One of the potential's lowest adsorbed complexes reacted as DFT relaxed it, by this step or another, so there may be a way with no barrier, or a deeper well before the saddle.", "The barrier counts from intermediate 1, in which a bond has already changed, and which lies 0.17 eV below the whole adsorbed gas."]}, "run_times": ["search for the lowest product with the learned potential PET-MAD and D3(BJ), 2 runs (135 to 142 atoms): 609 to 809 s each on 16 vCPUs (AMD EPYC).", "first guesses at the step's saddles with the learned potential PET-MAD and D3(BJ), 2 runs (135 to 142 atoms): 420 to 612 s each on 16 vCPUs (AMD EPYC, Intel Xeon).", "relaxations with a learned potential, and not DFT, 3 runs (125 to 135 atoms): 29 to 61 s each on one shared H100.", "checks of the proposed structures with the learned potential PET-MAD and D3(BJ), 3 runs (135 to 142 atoms): 67 to 213 s each on 8 vCPUs (AMD EPYC, Intel Xeon).", "r²SCAN+rVV10 relaxation in our DFT code, with the learned potential PET-MAD choosing the steps, 17 runs (114 to 135 atoms): 41 to 180 s each on 16 vCPUs (AMD EPYC, Intel Xeon).", "r²SCAN+rVV10 single point in our DFT code, with a search for lower electronic states, 22 runs (114 to 135 atoms): 62 to 358 s each on 16 vCPUs (AMD EPYC, Intel Xeon).", "r²SCAN+rVV10 relaxation of a molecule in our DFT code, with the learned potential PET-MAD choosing the steps (28 atoms): 374 s on 16 vCPUs (Intel Xeon).", "r²SCAN+rVV10 single point of a molecule in our DFT code, with a search for lower electronic states (28 atoms): 30 s on 16 vCPUs (AMD EPYC).", "search for the step's paths with the learned potential PET-MAD and D3(BJ) (135 atoms): 6,082 s on 16 vCPUs (AMD EPYC).", "searches for saddles and their ends with a learned potential, and not DFT, 3 runs (135 atoms): 15 to 518 s each on one shared H100.", "turning groups about their bonds, with no energies: 2 s on 4 vCPUs (AMD EPYC).", "r²SCAN+rVV10 relaxation of a molecule in our DFT code, with the learned potential PET-MAD choosing the steps, 3 runs (3 to 10 atoms): 12 to 22 s each on 8 vCPUs (AMD EPYC).", "r²SCAN+rVV10 single point of a molecule in our DFT code, with a search for lower electronic states, 3 runs (3 to 10 atoms): 15 to 22 s each on 8 vCPUs (AMD EPYC).", "r²SCAN+rVV10 search for saddles and their ends in our DFT code, with the learned potential PET-MAD choosing the steps (135 atoms): 947 s on 16 vCPUs (AMD EPYC).", "rev-vdW-DF2 single point in our DFT code, with a search for lower electronic states, 2 runs (125 to 132 atoms): 37 to 156 s each on 16 vCPUs (AMD EPYC, Intel Xeon).", "RPBE single point in our DFT code, with a search for lower electronic states, 2 runs (125 to 132 atoms): 31 to 98 s each on 16 vCPUs (AMD EPYC, Intel Xeon).", "HSE06-D3(BJ) single point in our DFT code, with a search for lower electronic states, 2 runs (125 to 132 atoms): 17 to 23 s each on one H100.", "ωB97M-V single point in our DFT code, with a search for lower electronic states (125 atoms): 28 s on one H100.", "rev-vdW-DF2 single point of a molecule in our DFT code, with a search for lower electronic states, 2 runs (3 to 10 atoms): 11 to 16 s each on 8 vCPUs (AMD EPYC).", "RPBE single point of a molecule in our DFT code, with a search for lower electronic states, 2 runs (3 to 10 atoms): 6 to 10 s each on 8 vCPUs (AMD EPYC).", "HSE06-D3(BJ) single point of a molecule in our DFT code, with a search for lower electronic states, 2 runs (3 to 10 atoms): 12 to 20 s each on 8 vCPUs (AMD EPYC).", "rev-vdW-DF2 single points on 6 structures in our DFT code, with a search for lower electronic states (135 atoms): 235 s on 16 vCPUs (AMD EPYC).", "RPBE single points on 6 structures in our DFT code, with a search for lower electronic states (135 atoms): 600 s on 16 vCPUs (Intel Xeon).", "HSE06-D3(BJ) single points on 6 structures in our DFT code, with a search for lower electronic states (135 atoms): 95 s on one H100.", "r²SCAN+rVV10 force constants by finite differences in our DFT code, 7 runs (125 to 135 atoms): 443 to 1,790 s each on 16 vCPUs (AMD EPYC, Intel Xeon).", "r²SCAN+rVV10 force constants by finite differences in our DFT code, 2 runs (3 to 10 atoms): 35 to 153 s each on 8 vCPUs (AMD EPYC)."]}